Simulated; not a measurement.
{"fragment": "NH3", "formula": "H3N", "covered_by": "O*, 12 in the cell, or 10.7 a nm²", "face": "Mo(110)", "about": "Part of a network of reactions for the thermal atomic layer deposition of Mo on itself. The slab was cut from the crystal at rev-vdW-DF2's lattice (a = 3.149 Å), and is 6.7 Å thick, with its lowest 50% of atoms held. In rev-vdW-DF2's tests of this slab with Cl, CO and an adatom, a finer k-mesh than the energies' moved an energy of adsorption by up to 0.03 eV (1.5%), a wider cell (where the site was the same) by 0.02 eV (0.8%), and more held layers by 0.02 eV (0.9%), where the percentages are of those energies' mean size. ", "method": "Plane-wave PAW DFT in our DFT code. rev-vdW-DF2 made the structures and vibrations, from starts that learned potentials proposed, and r²SCAN+rVV10, optB88-vdW and RPBE are single points on those structures. optB88-vdW is close kin to rev-vdW-DF2, so their agreement shows little. RPBE has no dispersion, so it binds large fragments too weakly, to the slab and to each other. A star marks what is adsorbed. Energies are electronic, with no zero-point energy unless they say so. PET-MAD ran with D3 dispersion. The slab is Mo64, with its lowest 32 atoms held, in a cell of 1.12 nm² by 22.5 Å, with a dipole correction. Its k-mesh is 2×2 shifted for structures and 3×3 for energies, which are extrapolated from a Gaussian smearing of 0.2 eV. Each energy had a search for lower electronic states. rev-vdW-DF2's also tested for a magnet, and the other methods have spin only where it found one. In a bond or a structure the slab's atoms are marked (s) and the layer's (l), and z is from the slab's highest atom under the layer alone. Atoms count as bonded within 1.22 times the sum of their covalent radii plus 0.1 Å, and hollows of different stacking aren't told apart. Wavenumbers are with the slab held still, so by the reduced mass the stretch of a bond to one of its atoms is too low, by up to about half where that atom is much the lighter. The layer is held still too, so the stretch of a heavy atom's bond to one of its light atoms can be several times too low. The layer's copies are spectators, and whatever the equation names is added to them. Every structure has that same count, which stay whole on the slab but are arranged anew, and its energy is taken against the layer alone, as its own search arranged it, which needn't be the lowest way. What is added can squeeze the spectators into the rest of a small cell, which can cost more than on a wide face at this coverage. Only a metal atom that is added, bare or in a complex, may bond to spectators, and not if one of its ligands is their like. Any other bond to one counts as another species, and so as another step. Whether such a layer would form, or last at a process's temperature, isn't tested here.", "the_layer_alone_in_rev-vdW-DF2": {"copies_by_their_bonds": {"O to 3 Mo": 11, "O to 4 Mo": 1}}, "known_errors": ["Against 9 binding energies of H, O and small molecules on Ru, Rh and Ir, derived from measurements, the mean absolute error was 0.33 eV (29% of the mean size) in rev-vdW-DF2, 0.49 (43%) in r²SCAN+rVV10, 0.33 (29%) in optB88-vdW and 0.29 (25%) in RPBE. In rev-vdW-DF2, all of them were too strong. RPBE's error is mostly that of NH₃ and two alkanes, which it binds too weakly or not at all. In rev-vdW-DF2, 7 differences between them of over 0.2 eV (0.61 on average) were 25% off, and 100% had the right sign. So rev-vdW-DF2 missed our pass mark (0.2 eV and 25%, with differences under 50% off and 85% right in sign). Trends between faces are barely tested. No measured case had a halogen, a precursor or a large ligand, or was on Mo or a compound.", "That check is of clean faces. Among spectators only two values were checked, water's binding among O on Ru and CO's barrier to burning among O on Rh (with 0.44 of a layer, against the measured 0.5), and the mean absolute error was 0.18 eV (20% of the mean size) in rev-vdW-DF2, 0.33 (37%) in r²SCAN+rVV10, 0.18 (21%) in optB88-vdW and 0.27 (30%) in RPBE. These are too few for a pass.", "A lower arrangement may exist. A fragment that is no step's reactant has seldom had such a start.", "Of 161 random states and tops on covered faces, a search twice as long from another seed found one lower by over 0.1 eV for 29 (18%), by 1.12 eV at most, and only a higher one for 25. It found one for 1 of the 2 that had none.", "In 14 random cases with no spin in the narrower cells, VASP's r²SCAN+rVV10 gave the saddles' heights over their two ends within 0.008 eV of this program's on average (1.0% of their mean size), and 0.04 eV at worst."], "search": "The learned potential PET-MAD relaxed 56 starts, and then 48 changes to the lowest. Another learned potential relaxed the lowest again. DFT relaxed 3 of the proposed structures.", "reaction": "NH3(g) → NH3*", "its_energy_eV": {"covered": {"rev-vdW-DF2": -1.38, "r²SCAN+rVV10": -1.44, "optB88-vdW": -1.39, "RPBE": -0.83, "range": "0.61 eV, 48% of their mean size (0.06 eV without RPBE)", "signs": "agree"}, "clean": {"rev-vdW-DF2": -1.12, "r²SCAN+rVV10": -1.21, "optB88-vdW": -1.12, "RPBE": -0.67}}, "rise_from_the_clean_face_eV": {"rev-vdW-DF2": -0.26, "r²SCAN+rVV10": -0.23, "optB88-vdW": -0.27, "RPBE": -0.17, "range": "0.10 eV, 43% of their mean size (0.04 eV without RPBE)", "signs": "agree"}, "in_rev-vdW-DF2": {"bonded": "N to 1 Mo", "bonded_on_the_clean_face": "N to 1 Mo", "bonds_to_the_slab_Å": {"N1–Mo(s)": [2.3]}, "own_bonds_Å": {"N1–H2": 1.03, "N1–H3": 1.03, "N1–H4": 1.03}, "bader_charge_e": 0.14, "bader_charges_e": {"N1": -1.06, "H2": 0.39, "H3": 0.42, "H4": 0.39}, "work_function_eV": {"the_layer_alone": 5.94, "with_it": 5.27}, "wavenumbers_cm-1": "105 188 201 322 616 636 1206 1584 1603 3302 3406 3424", "to_the_nearest_spectators_Å": ["H3–O(l) 2.14", "N1–O(l) 2.78", "H2–O(l) 3.03"], "structure_Å": "N1 0.00 0.00 2.18; H2 -0.09 -0.94 2.58; H3 -0.81 0.56 2.47; H4 0.84 0.42 2.58; Mo(s) 0.16 -0.11 -0.12; O(l) -2.15 1.52 1.11; O(l) 2.01 -1.42 0.89; O(l) -0.52 -3.56 1.12"}, "run_times": ["a search for a fragment's layers with the learned potential PET-MAD (89 atoms): 1,288 s on 16 vCPUs (AMD EPYC).", "anneals by molecular dynamics, and relaxations with a learned potential, and not DFT (76 atoms): 125 s on one shared H100.", "relaxations with a learned potential, and not DFT, 2 runs (76 to 80 atoms): 2 s each on one shared H100.", "rev-vdW-DF2 relaxation of a slab in our DFT code, 7 runs (76 to 80 atoms): 40 to 118 s each on 16 vCPUs (AMD EPYC).", "rev-vdW-DF2 single point on a slab in our DFT code, with a search for lower electronic states, 3 runs (76 to 80 atoms): 17 to 317 s each on 16 vCPUs (AMD EPYC).", "a search for a fragment's poses with the learned potential PET-MAD (68 atoms): 48 s on 16 vCPUs (AMD EPYC).", "a search for a fragment's poses among spectators with the learned potential PET-MAD (80 atoms): 166 s on 16 vCPUs (AMD EPYC).", "r²SCAN+rVV10 single point on a slab in our DFT code, with a search for lower electronic states, 2 runs (76 to 80 atoms): 117 to 202 s each on 16 vCPUs (AMD EPYC).", "optB88-vdW single point on a slab in our DFT code, with a search for lower electronic states, 2 runs (76 to 80 atoms): 35 to 51 s each on 16 vCPUs (AMD EPYC).", "RPBE single point on a slab in our DFT code, with a search for lower electronic states, 2 runs (76 to 80 atoms): 31 to 32 s each on 16 vCPUs (AMD EPYC).", "rev-vdW-DF2 force constants of an adsorbate by finite differences in our DFT code (80 atoms): 342 s on 16 vCPUs (AMD EPYC)."]}